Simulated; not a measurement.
{"formula": "Ca", "space_group": "Im-3m", "property": "surface energy and work function", "of": {"face": "(2 1 1)", "termination": "half a plane of Ca, with Ca at 1.81 Å beneath it as cut"}, "method": {"name": "r²SCAN on a slab", "program": "dft", "known_error": "In our r²SCAN tests, work functions were 0.2 eV too low on average and up to 0.7 (37 faces of 16 crystals), and five elements' mean surface energies within 21% of measurement; compounds' are untested."}, "notes": ["The surface stress is rough: in our test on one face of a metal, it went from 0.8 to 1.9 N/m with the mesh and the thickness.", "The cut leaves half of one plane on each side, and a face that ends in a whole plane can have very different values.", "The cut breaks 16.7 Ca–Ca (3.83 Å) bonds per nm², for the two new faces together.", "The slab is bare and stoichiometric. A learned potential (PET-OMat) chose its cut and starting positions, from which r²SCAN relaxed it, with its middle held. A reconstruction may have been missed, and no other thickness was tried.", "The remaining notes are on the crystal's structure and ground state.", "A real form can lie above another if it is made at high pressure or temperature. DFT can also misrank two forms, as r²SCAN puts rutile above anatase, and hcp Co above bcc."], "caution": "The crystal's structure or ground state is in some doubt; see the notes after the results.", "structure": {"cell": {"a": 4.426}, "sites": [["Ca", "2a", 0, 0, 0]], "relaxed_in": "r²SCAN", "starting_structure": "a measured one from the Crystallography Open Database", "slab": {"atoms": 18, "thickness_A": 16.3, "surface_cell": {"a": 3.83, "b": 12.52, "gamma": 90.0}}}, "values": {"surface_energy_J_per_m2": 0.56, "work_function_eV": 2.81, "tensile_surface_stress_averaged_over_directions_N_per_m": -0.1, "outer_atoms_move_out_from_slab_middle_A": {"Ca": -0.32}}, "measured": ["Measured on Ca (fcc, Fm-3m): work function 2.9 eV.", "Measured on Ca (Fm-3m): work function 2.87 eV.", "Measured on Ca (Fm-3m): work function 2.8 eV (average of many determinations)."], "ground_state": {"method": "r²SCAN", "program": "dft", "energy_above_hull_meV_per_atom": 16, "magnetic_order": "none"}, "notes_on_the_results": {"notes": ["Another cut of this face gives 0.56 J/m².", "The remaining notes are on the crystal's structure and ground state.", "Another structure of this formula, a measured one (COD 9011033) in space group Fm-3m, lies 16 meV per atom below the crystal."]}, "run_times": {"this_property": ["The learned potential PET-OMat, first guess at the structure, which DFT may not use (1 atom): 9 s on 4 vCPUs (AMD EPYC).", "The learned potential PET-OMat, screening and relaxations of candidate slabs, 3 runs (at most 112 atoms): from 18 s (1 face) to 33 s (7 faces) on 16 vCPUs (AMD EPYC), summing to 71 s.", "r²SCAN relaxation in a fixed cell, 2 runs (cell with vacuum): 17 s (7 atoms, 81 k-points, 2 steps) and 20 s (5 atoms, 100 k-points, 3 steps) on 4 vCPUs (AMD EPYC).", "r²SCAN relaxation in a fixed cell, 2 runs (cell with vacuum, 4 steps): 18 s (9 atoms, 60 k-points) and 47 s (18 atoms, 30 k-points) on 16 vCPUs (AMD EPYC).", "r²SCAN single point, 5 runs: from 13 s (1 atom, 4,725 k-points) to 22 s (5 atoms, 225 k-points, cell with vacuum) on 4 vCPUs (AMD EPYC), summing to 84 s.", "r²SCAN single point, 3 runs: from 16 s (9 atoms, 135 k-points, cell with vacuum) to 55 s (18 atoms, 75 k-points, cell with vacuum) on 16 vCPUs (AMD EPYC), summing to 87 s.", "Together these used 68 vCPU-minutes.", "These runs were for 4 cuts of its faces together."]}}